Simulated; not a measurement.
{"title": "InF leaving (*P)₂(*PF)InF, on bare InP(110) (after 1 F₂)", "sort": "desorption of a product", "process": "chemical etching, by neutral molecules or atoms in a vacuum, with no ions, light or solvent", "equation": "(*P)₂(*PF)InF → the surface without it + InF(g)", "notation": "A star marks an atom that is bound to the rest of the solid, a dot a dangling bond, and (g) one molecule or atom in the gas.", "surface": "bare InP(110). The surface had already been through *In + *P + F₂(g) → *In–F + *P–F. Each earlier step gave the lowest such product that a search found, whatever its barrier.", "series": [{"series": "A surface atom desorbs with its end groups (the earlier steps: 1 × F₂ on one cation; what leaves with it: F)", "what_changes": "the surface and its site", "here": "bare InP(110); In"}, {"series": "A surface atom desorbs with its end groups (the surface: bare InP(110); the earlier steps: 1 × X₂ on one In; what leaves with it: X; the atom: In)", "what_changes": "the halogen X", "here": "F"}], "method": {"slab": "The slab was cut from the bulk crystal, with 5 atomic layers and a bare, relaxed back. The lowest 2 are held. For this record DFT relaxed all but the 24 held atoms of the slab's 62 (In₃₀P₃₀F₂), in a periodic cell of 12.49 by 11.77 Å at 90° (1.47 nm²) that is 25 Å high.", "dft": "Plane-wave PAW DFT, with a cutoff of 570 eV (around which the plane waves fade out), a 2×2 mesh of k-points shifted from Γ by 0.5 and 0.5 of a step, Gaussian smearing of 0.01 eV and a dipole correction. Each gas is one molecule in a box, at the same cutoff. Structures were converged on r²SCAN+rVV10's own forces, to 0.03 eV/Å unless a doubt says otherwise, by our optimiser, in which a learned potential only chooses the next point. Each energy is then a single point with a search for lower electronic states, magnetic ones included. The values in HSE06-D3(BJ), rev-vdW-DF2 and RPBE are such single points on r²SCAN+rVV10's structures, and not those methods' own minima or saddles. RPBE has no dispersion term, so can put a state that dispersion binds, as it does a large adsorbed molecule, far too high.", "search": "Paths were searched with the potential PET-MAD (PET-MAD-S 1.6, learned from r²SCAN without spin), with D3(BJ) added. From 1 choice of reacting atoms it relaxed 96 poses with the bonds half made, tried to climb from 4 of them to saddles, and drove the bonds from 10 other starts, and found 11 paths, repeats included. 3 of the lowest paths were then tried in DFT. The record gives the lowest, preferring those without side reactions. Each saddle has a negative curvature in DFT, and was followed down on both sides. A lower path, or another reaction altogether, may exist. Beside those counts, a second search from 21 new starts, with another learned potential, offered DFT two further paths. The path that is given came from it. The lowest product was also sought by a second search, from new starts.", "zero_point_terms": "They are harmonic, from the vibrations of 13 atoms at and around the reacting bonds, with all the others held."}, "known_errors": ["This sort of step hasn't been checked against measurements. Where 17 saddles from the same search were set against experiments, mostly for small molecules on silicon and metals, r²SCAN+rVV10's energy from the gas was off by 0.38 eV on average (70% of their mean size), and too low in 16.", "In a random 44 steps with a whole barrier, a harder search from another seed moved that by a mean 0.04 eV (3%), and lowered no highest saddle by over 0.05 eV, but in two it found only a barrier 0.3 or 0.5 eV (5 or 48%) higher. Of eight with a partial or stray path, it lowered one by 1.05 eV (75% of those barriers' mean). Of 11 with no barrier, it gave a saddle in one. ", "Energies are electronic ones, extrapolated to no smearing, with no zero-point, thermal or entropy terms and no spin–orbit coupling. They hold for this slab and coverage, and the slab's size wasn't varied for this case.", "A surface that earlier steps prepared may not be in its lowest form. "], "reacting_bonds": {"mechanism_searched": "The reacting In atom and its F are drawn away from every atom that holds them. They may rest on others before they desorb.", "site_and_mechanism": "directly", "bonds_to_break": ["In49–P43", "In49–P55", "In49–P59"]}, "outcome": "One saddle was found on the path. After that the atoms had to be dragged into the product's bonding, and fell out of it when they were let go, so the path's end is no minimum. The path's end lies 0.14 eV above the saddle, so the whole step needs more than its barrier. The step's largest rise is from the surface before the step to the products apart.", "values": [{"quantity": "barrier, for a part of the step"}, {"quantity": "largest rise", "definition": "Each method's own largest rise from one state to a later one, between the reactants and the products, among the states that it calculated. In r²SCAN+rVV10 it's from the surface before the step to the products apart.", "eV": {"r²SCAN+rVV10": 2.78, "HSE06-D3(BJ)": 2.98, "rev-vdW-DF2": 1.99, "RPBE": 1.88}, "agreement": "The slab's 3 methods with dispersion span 0.99 eV, or 36% of r²SCAN+rVV10's value.", "zero_point_term_to_add_eV": {"r²SCAN+rVV10": -0.06}}, {"quantity": "reaction energy", "definition": "The energy of the products apart less that of the surface before the step. It's negative where the step releases energy. The surface after is the lowest of 2 relaxed forms.", "eV": {"r²SCAN+rVV10": 2.78, "HSE06-D3(BJ)": 2.98, "rev-vdW-DF2": 1.99, "RPBE": 1.49}, "agreement": "The slab's 3 methods with dispersion agree on the sign, and span 0.99 eV, or 36% of r²SCAN+rVV10's value. RPBE, without dispersion, has the same sign as r²SCAN+rVV10.", "zero_point_term_to_add_eV": {"r²SCAN+rVV10": -0.06}}], "notes": ["Where two minima follow each other on the path, the saddle between them wasn't located. They can differ in conformation or in bonding.", "A separate search over sites and conformers found no product of this equation alone that lies more than 0.05 eV below this path's.", "No rate is given, since the barrier or the vibrations that were calculated don't support one."], "states": {"about": "All of these are r²SCAN+rVV10's, unless a key names another method. An atom's number is its place in the cell, and a bonded neighbour is any atom within about 1.3 times the sum of the covalent radii, which at a saddle can be a mere contact. Energies count from the surface before the step, with any arriving gas far away. An imaginary wavenumber is from DFT's curvature along a direction that the optimiser's model gave, so its size is a lower limit. A slab's gap and edges are those of the whole thin slab at its k-points, surface states and underside included, so they aren't the material's own. Those points omit Γ, so they can overstate even the slab's gap, and serve only to compare states. Where a molecule has no bound empty level, its LUMO is a state of its box. The dipole is the whole cell's, and is positive where its positive end is on top.", "in_order": [{"state": "the surface before the step", "is": "a minimum", "energy_eV": 0.0, "lengths_Å": {"In49–P43": 2.55, "In49–P55": 2.65, "In49–P59": 2.51}, "bonded_neighbours_Å": {"P43": "In28 2.52, In39 2.54, In49 2.55, In37 2.55", "In49": "F61 1.98, P59 2.51, P43 2.55, P55 2.65", "P55": "F62 1.62, In51 2.56, In40 2.59, In49 2.65", "P59": "In53 2.49, In49 2.51, In38 2.55"}, "bader_charges_e": {"P43": -0.96, "In49": 1.24, "P55": 0.19, "P59": -0.8}, "gap_eV": {"r²SCAN+rVV10": 1.9, "HSE06-D3(BJ)": 2.29}, "band_edges_from_the_vacuum_eV": {"r²SCAN+rVV10": {"highest_filled": -6.04, "lowest_empty": -4.14}, "HSE06-D3(BJ)": {"highest_filled": -6.26, "lowest_empty": -3.97}}, "dipole_e_Å": -0.31}, {"state": "the path's start", "is": "a minimum", "energy_eV": 0.0, "lengths_Å": {"In49–P43": 2.56, "In49–P55": 2.65, "In49–P59": 2.51}}, {"state": "the saddle", "is": "a saddle", "energy_eV": 2.36, "lengths_Å": {"In49–P43": 3.07, "In49–P55": 2.76, "In49–P59": 2.65}, "imaginary_wavenumber_per_cm": 67, "bonded_neighbours_Å": {"P43": "P59 2.41, In28 2.55, In37 2.57, In39 2.67, In49 3.07", "In49": "F61 1.98, P59 2.65, P55 2.76, P43 3.07", "P55": "F62 1.62, In51 2.54, In40 2.61, In49 2.76", "P59": "P43 2.41, In53 2.58, In49 2.65, In38 2.73"}, "bader_charges_e": {"P43": -0.7, "In49": 1.05, "P55": 0.2, "P59": -0.55}, "gap_eV": {"r²SCAN+rVV10": 0.71, "HSE06-D3(BJ)": 0.97}, "dipole_e_Å": -0.42}, {"state": "intermediate 1", "is": "a minimum", "energy_eV": 0.96, "lengths_Å": {"In49–P43": 4.83, "In49–P55": 2.94, "In49–P59": 3.02}, "other_bonds_since_the_reactants": "P43–P59 and In50–F61 formed"}, {"state": "the path's end", "is": "no minimum, but the point to which the atoms were dragged", "energy_eV": 2.5, "lengths_Å": {"In49–P43": 7.21, "In49–P55": 4.59, "In49–P59": 5.41}, "other_bonds_since_the_reactants": "P43–P59 formed"}, {"state": "the surface after the step", "is": "a minimum", "bonded_neighbours_Å": {"P43": "P59 2.29, In28 2.55, In37 2.58, In39 2.78", "P55": "F62 1.65, In51 2.53, In40 2.58", "P59": "P43 2.29, In53 2.58, In38 2.72"}, "bader_charges_e": {"P43": -0.7, "P55": 0.3, "P59": -0.43}, "gap_eV": {"r²SCAN+rVV10": 1.52, "HSE06-D3(BJ)": 1.95}, "band_edges_from_the_vacuum_eV": {"r²SCAN+rVV10": {"highest_filled": -5.69, "lowest_empty": -4.16}, "HSE06-D3(BJ)": {"highest_filled": -5.91, "lowest_empty": -3.96}}, "dipole_e_Å": -0.05, "other_bonds_since_the_reactants": "P43–P59 formed"}, {"state": "the leaving gas", "is": "a molecule of InF", "bonded_neighbours_Å": {"In49": "F61 1.99"}, "bader_charges_e": {"In49": 0.77}, "homo_lumo_gap_eV": {"r²SCAN+rVV10": 4.72, "HSE06-D3(BJ)": 5.19}}]}, "structures": {"about": "Positions in Å of the reacting groups and the atoms that hold them, with the vacuum along +z. The minima and saddles are r²SCAN+rVV10's. The slab is periodic in its plane, so two bonded atoms may be printed a cell apart.", "the path's start": "In28 4.13 11.77 10.40; In37 2.10 8.82 12.56; In38 2.10 14.65 12.58; In39 6.20 8.82 12.57; In40 6.22 14.75 12.39; P43 4.16 10.33 12.48; In49 3.92 11.84 14.54; In51 8.51 12.09 14.12; In53 0.02 12.20 14.18; P55 6.21 13.16 14.43; P59 2.05 13.49 14.84; F61 4.18 10.58 16.04; F62 6.33 14.19 15.67", "the saddle": "In28 4.10 11.77 10.40; In37 2.06 8.82 12.50; In38 2.16 14.52 12.59; In39 6.09 8.95 12.57; In40 6.27 14.68 12.47; P43 3.96 10.55 12.63; In49 4.82 11.30 15.49; In51 8.85 12.11 14.12; In53 0.31 12.15 13.94; P55 6.61 13.20 14.59; P59 2.89 12.26 13.95; F61 5.21 11.48 17.42; F62 6.88 14.35 15.70", "the surface after the step": "In28 4.11 11.78 10.38; In37 2.04 8.79 12.48; In38 2.36 14.44 12.48; In39 6.07 9.07 12.75; In40 6.39 14.61 12.53; P43 3.81 10.67 12.65; In51 8.79 12.25 14.15; In53 0.41 11.99 13.97; P55 6.65 13.44 14.81; P59 2.97 12.30 14.03; F62 7.29 14.76 15.56"}, "run_times": ["search for the lowest product with the learned potential PET-MAD and D3(BJ), 2 runs (62 atoms): 106 to 143 s each on 16 vCPUs (AMD EPYC, Intel Xeon).", "r²SCAN+rVV10 relaxation, with the learned potential PET-MAD choosing the steps, 8 runs (60 to 62 atoms): 34 to 374 s each on 16 vCPUs (AMD EPYC, Intel Xeon).", "r²SCAN+rVV10 single point, with a search for lower electronic states, 13 runs (60 to 62 atoms): 73 to 400 s each on 16 vCPUs (AMD EPYC, Intel Xeon).", "r²SCAN+rVV10 relaxation of a molecule in the DFT code, with the learned potential PET-MAD choosing the steps, 2 runs (2 atoms): 16 to 17 s each on 8 vCPUs (AMD EPYC).", "r²SCAN+rVV10 single point of a molecule in the DFT code, with a search for lower electronic states, 2 runs (2 atoms): 18 to 32 s each on 8 vCPUs (AMD EPYC).", "relaxations with the learned potential PET-MAD and D3(BJ) (62 atoms): 81 s on 8 vCPUs (AMD EPYC).", "search for the step's paths with the learned potential PET-MAD and D3(BJ) (62 atoms): 865 s on 16 vCPUs (AMD EPYC).", "starts for a second search with the learned potential PET-MAD and D3(BJ) (62 atoms): 73 s on 8 vCPUs (Intel Xeon).", "searches for saddles and their ends with a learned potential, and not DFT (62 atoms): 38 s on one shared H100.", "single points on a second search's paths with the learned potential PET-MAD and D3(BJ) (62 atoms): 38 s on 4 vCPUs (Intel Xeon).", "r²SCAN+rVV10 search for saddles and their ends in the DFT code, with the learned potential PET-MAD choosing the steps (62 atoms): 12,740 s on 16 vCPUs (Intel Xeon).", "first guesses at the step's saddles with the learned potential PET-MAD and D3(BJ) (62 atoms): 66 s on 16 vCPUs (Intel Xeon).", "relaxations with a learned potential, and not DFT (60 atoms): 9 s on one shared H100.", "checks of the proposed structures with the learned potential PET-MAD and D3(BJ) (62 atoms): 21 s on 8 vCPUs (Intel Xeon).", "rev-vdW-DF2 single point of a molecule in the DFT code, with a search for lower electronic states (2 atoms): 32 s on 8 vCPUs (Intel Xeon).", "RPBE single point of a molecule in the DFT code, with a search for lower electronic states (2 atoms): 22 s on 8 vCPUs (Intel Xeon).", "HSE06-D3(BJ) single point of a molecule in the DFT code, with a search for lower electronic states (2 atoms): 32 s on 8 vCPUs (Intel Xeon).", "rev-vdW-DF2 single point, with a search for lower electronic states (62 atoms): 74 s on 16 vCPUs (AMD EPYC).", "RPBE single point, with a search for lower electronic states (62 atoms): 53 s on 16 vCPUs (AMD EPYC).", "HSE06-D3(BJ) single point, with a search for lower electronic states (62 atoms): 17 s on one H200.", "rev-vdW-DF2 single points on 2 structures in the DFT code, with a search for lower electronic states (62 atoms): 304 s on 16 vCPUs (Intel Xeon).", "RPBE single points on 2 structures in the DFT code, with a search for lower electronic states (62 atoms): 174 s on 16 vCPUs (Intel Xeon).", "HSE06-D3(BJ) single points on 2 structures in the DFT code, with a search for lower electronic states (62 atoms): 47 s on one H100.", "r²SCAN+rVV10 force constants by finite differences in the DFT code, 3 runs (60 to 62 atoms): 860 to 2,095 s each on 16 vCPUs (AMD EPYC, Intel Xeon).", "r²SCAN+rVV10 force constants by finite differences in the DFT code (2 atoms): 30 s on 8 vCPUs (AMD EPYC)."]}